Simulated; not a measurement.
{"formula": "Sr2ErRuO6", "space_group": "P2_1/c", "property": "Bader charges", "method": {"name": "r²SCAN, with Bader's analysis of the density", "program": "our DFT code", "known_error": "In our tests on ten compounds of lanthanides with 4f in the core, our DFT code's charge on the lanthanide was 0.03 to 0.08 e higher than VASP's, and no other element's differed by more."}, "notes": ["A Bader charge is not an oxidation state: in a salt it's usually smaller, and in an alloy it also counts how the atoms share the space.", "Our own script averages the atoms' charges, and gives any maximum of the density on a bond between two like atoms of a non-metal or metalloid to those atoms.", "The remaining notes are on the crystal's structure and ground state.", "Er is calculated as trivalent, with its 4f electrons held in the core, so their moment and levels are left out. Its PAW file is pslibrary's, regenerated with an added f projector that was set by agreement with VASP.", "r²SCAN can choose the wrong magnetic order, or give one to a crystal that really has none."], "caution": "The crystal's structure or ground state is in some doubt; see the notes after the results.", "values": {"mean_charges_e": {"Sr": 1.62, "Er": 2.15, "Ru": 2.15, "O": -1.26}, "mean_basin_volumes_Å3": {"Sr": 16.4, "Er": 12.1, "Ru": 9.7, "O": 13.4}}, "structure": {"cell": {"a": 5.748, "b": 5.774, "c": 9.936, "beta": 125.05}, "sites": [["Sr", "4e", 0.2574, 0.0308, 0.7507], ["Er", "2a", 0, 0, 0], ["Ru", "2d", 0.5, 0, 0.5], ["O", "4e", 0.1966, 0.015, 0.2651], ["O", "4e", 0.268, 0.7031, 0.0357], ["O", "4e", 0.3362, 0.2306, 0.0369]], "relaxed_in": "r²SCAN", "starting_structure": "a measured one from the Crystallography Open Database"}, "ground_state": {"method": "r²SCAN", "program": "our DFT code", "energy_above_hull_meV_per_atom": 0, "magnetic_order_without_4f_moments": "antiferromagnetic"}, "notes_on_the_results": {"notes": ["The remaining notes are on the crystal's structure and ground state.", "Without a U, the gap in r²SCAN of a compound with moments on an open d shell can be several times too narrow.", "The ground state leaves out spin–orbit coupling, which is strong on Ru, and can change or remove the moments, and with them the order and any gap."]}, "run_times": {"this_property": ["Our DFT code, r²SCAN single point with Bader charges (20 atoms, 150 k-points, spin-polarised): 51 s on 16 vCPUs (AMD EPYC)."]}}